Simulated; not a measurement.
{"formula": "Na4Ce3ThS8", "space_group": "R-3m", "property": "magnetic ground state among collinear orders", "method": {"name": "r²SCAN", "program": "dft", "known_error": "On compounds of Ce, Yb and the actinides in our tests, it told rightly whether a magnet has a net moment or is an antiferromagnet in 29 of 41, and gave moments to 30 of 43 that have no magnetic order. Its competing phases and elements may have used any of our builds. Put on one zero, their energies agreed within 0.13 meV per atom in nine of ten, but about one magnetic run in fifty ended in another state."}, "notes": ["The moments are spins alone, and a site's is that within a sphere whose radius is about 0.4 of its atom's shortest bond.", "The values with spin–orbit coupling rest on a further run, with no atom moved and the spins started along c. All the others leave it out. A small change in Ce's spin doesn't show that the coupling matters little.", "The polarisation is averaged over about 0.1 eV.", "r²SCAN leaves the 4f electron of trivalent Ce at the Fermi level, which can make an insulator a metal. A partly filled 4f shell has several states in r²SCAN, and a calculation can end in one that is up to 0.1 eV per atom above the lowest.", "r²SCAN can give a metal moments that are too large, or that the real one lacks, and can choose the wrong order.", "The moment on Ce is the spin alone, without the orbital moment, which opposes the spin and is usually larger."], "caution": "Some of these results are doubtful; see the notes after them.", "structure": {"cell": {"a": 8.288, "c": 19.919}, "sites": [["Na", "3a", 0, 0, 0], ["Na", "9e", 0.5, 0, 0], ["Ce", "9d", 0.5, 0, 0.5], ["Th", "3b", 0, 0, 0.5], ["S", "6c", 0, 0, 0.246], ["S", "18h", 0.1628, 0.8372, 0.5792]], "relaxed_in": "r²SCAN", "starting_structure": "a calculated one from the Alexandria database"}, "values": {"magnetic_order": "ferromagnetic", "kind_of_order_is_decided_in_this_method": false, "net_moment_μB_per_formula_unit": 3.78, "magnetisation_T": 0.11, "site_moments_μB": {"Ce": 1.08, "Th": 0.06}, "spin_polarisation_at_fermi_level_percent": 78, "with_spin_orbit": {"sizes_of_spin_moments_μB": {"Ce": 1.07}, "net_spin_moment_μB_per_formula_unit": 3.79}, "without_it_on_the_same_k_points": {"sizes_of_spin_moments_μB": {"Ce": 1.08}, "net_spin_moment_μB_per_formula_unit": 3.84}, "list_of_orders": [{"order": "parallel spins", "energy_meV_per_magnetic_atom": 0}, {"order": "spins opposed in none of the Ce–Ce pairs at 4.14 Å, all at 7.06 Å and none at 7.18 Å", "energy_meV_per_magnetic_atom": 0.4}, {"order": "spins opposed in 2/3 of the Ce–Ce pairs at 4.14 Å, 1/3 at 7.06 Å and 2/3 at 7.18 Å", "energy_meV_per_magnetic_atom": 7.2}, {"order": "spins opposed in 2/3 of the Ce–Ce pairs at 4.14 Å, 2/3 at 7.06 Å and 2/3 at 7.18 Å", "energy_meV_per_magnetic_atom": 29}]}, "ground_state": {"method": "r²SCAN", "program": "dft", "energy_above_hull_meV_per_atom": 24}, "notes_on_the_results": {"notes": ["By their coarse meshes of k-points, the list's energies can be several meV off.", "The magnetic order is undecided, since the lowest states are too close to rank with confidence. One of them has opposed spins and no net moment, and the values are for another.", "This is the lowest state found from seven collinear starts. The list's distances and energies, per Ce, are from rougher runs with fewer k-points, on the structure relaxed from parallel spins. With the full k-points, and relaxed only where that promised a gain, the best other state lies 2.3 meV per Ce higher. The list leaves out further states, from +31 up.", "The ground state's Fermi level lies about 0.4 eV above a gap of about 0.3 eV, with 1 electron between them for every 16 atoms. It isn't a half-metal: the minority spin has a gap of 2.95 eV, but the Fermi level lies 0.15 eV above it."]}}